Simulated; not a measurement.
{"formula": "Cu2BSe3", "space_group": "Cmc2_1", "property": "plasma frequency and Fermi velocity", "method": {"name": "r²SCAN", "program": "The DFT code and BoltzTraP2 26.3.1", "known_error": "In our tests on 28 metals, its plasma frequencies missed the measured ones by 13% in the median and were mostly too high, most of all in the magnets Fe and FeSn, at 1.7 and 2.6 times the measured."}, "notes": ["BoltzTraP2 interpolated the bands from 414 irreducible k-points. The sums over the Fermi surface are at 300 K, without spin–orbit coupling. The plasma frequency is Drude's, unscreened. All electrons are taken to have one mean free path λ, which isn't calculated. Correlations that make electrons heavier are left out."], "values": {"plasma_frequency_eV": 2.48, "rms_fermi_velocity_1e5_m_per_s": 2.62, "resistivity_times_mean_free_path_1e-16_ohm_m2": 22.4, "lowest_plasma_frequency_eV": 2.04, "highest_plasma_frequency_eV": 2.72, "resistivity_times_mean_free_path_along_best_axis_1e-16_ohm_m2": 18.7, "resistivity_times_mean_free_path_along_worst_axis_1e-16_ohm_m2": 34.3}, "structure": {"cell": {"a": 11.034, "b": 6.458, "c": 6.083}, "sites": [["Cu", "8b", 0.1597, 0.1606, 0], ["B", "4a", 0, 0.3472, 0.4788], ["Se", "4a", 0, 0.3598, 0.8364], ["Se", "8b", 0.1527, 0.19, 0.3841]], "relaxed_in": "r²SCAN", "starting_structure": "a calculated one from the Alexandria database"}, "ground_state": {"method": "r²SCAN", "program": "dft", "energy_above_hull_meV_per_atom": 28, "magnetic_order": "none"}, "notes_on_the_results": {"notes": ["The plasma frequency is 2.72 eV along c, 2.63 along b and 2.04 along a, with a root mean square of 2.48. On their own k-mesh, these sums have 0.62 states per eV and atom at the Fermi level.", "The resistivity times λ is 18.7 × 10⁻¹⁶ Ω m² along c, 19.4 along b and 34.3 along a, with a harmonic mean of 22.4."]}, "run_times": {"this_property": ["r²SCAN single point with band energies, 5 runs (12 atoms, 192 k-points): from 12 s (bands at 72 k-points) to 41 s (bands at 320 k-points) on 16 vCPUs (AMD EPYC), summing to 2.5 min.", "BoltzTraP2, band interpolation and Boltzmann transport, 3 runs (12 atoms, 5 bands): from 3 s (72 irreducible k-points) to 4 s (414 irreducible k-points) on 4 vCPUs (AMD EPYC), summing to 10 s.", "Together these used 41 vCPU-minutes."]}}